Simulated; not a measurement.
{"formula": "Na3LiPb2O6", "space_group": "C2/m", "property": "band gap", "method": {"name": "HSE06, without phonons or spin–orbit coupling, but for the values that name the coupling", "program": "dft", "known_error": "In our tests on 150 semiconductors to which it gave 1 to 4 eV, HSE06 missed the measured gap by 0.3 eV on average, and was up to about 1 eV too narrow in ionic ones."}, "notes": ["The change that spin–orbit coupling makes to the gap is from HSE06 made self-consistent with it.", "Coordinates of k are in the reciprocal axes of the conventional cell."], "structure": {"cell": {"a": 5.627, "b": 9.75, "c": 5.76, "beta": 108.86}, "sites": [["Na", "2a", 0, 0, 0], ["Na", "4g", 0, 0.3418, 0], ["Li", "2d", 0, 0.5, 0.5], ["Pb", "4h", 0, 0.1672, 0.5], ["O", "4i", 0.2281, 0, 0.7188], ["O", "8j", 0.2466, 0.3272, 0.7205]], "relaxed_in": "r²SCAN", "starting_structure": "a calculated one from the Open Quantum Materials Database"}, "values": {"band_gap_eV": 2.73, "gap_type": "indirect", "valence_top_at": "zone-boundary point k = (0, 0, 0.5)", "conduction_bottom_at": "Γ", "least_direct_gap_eV": 2.82, "least_direct_gap_at": "Γ", "band_gap_with_spin_orbit_eV": 2.73, "least_direct_gap_with_spin_orbit_eV": 2.82}, "ground_state": {"method": "r²SCAN", "program": "dft", "energy_above_hull_meV_per_atom": 0, "band_gap_eV": 1.91, "band_gap_with_spin_orbit_eV": 1.9, "magnetic_order": "none"}, "run_times": {"this_property": ["HSE06 single point with band energies, 2 runs (12 atoms, bands at 1 k-point): 5 s (3×3×3 k-mesh) and 22 s (4×4×4 k-mesh) on 16 vCPUs.", "HSE06+SOC single point with band energies (12 atoms, 3×3×3 k-mesh, bands at 1 k-point): 28 s on 16 vCPUs (AMD EPYC).", "Together these used 15 vCPU-minutes."]}}